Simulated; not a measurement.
{"formula": "K2Sc2P2O", "space_group": "I4/mmm", "property": "Bader charges", "method": {"name": "r²SCAN, with Bader's analysis of the density", "program": "our DFT code", "known_error": "In our tests on over 100 crystals, our DFT code's and VASP's mean charges of an element differed by 0.01 e in the median, and by about 0.3 e at most, in perchlorates, where our DFT code's match a calculation with all the electrons."}, "notes": ["A Bader charge is not an oxidation state: in a salt it's usually smaller, and in an alloy it also counts how the atoms share the space.", "Our own script averages the atoms' charges, and gives any maximum of the density on a bond between two like atoms of a non-metal or metalloid to those atoms."], "caution": "The crystal's structure or ground state is in some doubt; see the notes after the results.", "structure": {"cell": {"a": 4.309, "c": 16.529}, "sites": [["K", "4e", 0, 0, 0.1803], ["Sc", "4c", 0, 0.5, 0], ["P", "4e", 0, 0, 0.3957], ["O", "2a", 0, 0, 0]], "relaxed_in": "r²SCAN", "starting_structure": "a calculated one from the Alexandria database"}, "values": {"mean_charges_e": {"K": 0.76, "Sc": 1.79, "P": -1.82, "O": -1.44}, "mean_basin_volumes_Å3": {"K": 22.2, "Sc": 10.3, "P": 37.3, "O": 13.9}}, "ground_state": {"method": "r²SCAN", "program": "our DFT code", "energy_above_hull_meV_per_atom": 6, "magnetic_order": "none"}, "notes_on_the_results": {"notes": ["The remaining notes are on the crystal's structure and ground state.", "In r²SCAN, a gap as narrow as this crystal's is often half the real one, or less."]}, "run_times": {"this_property": ["Our DFT code, r²SCAN single point with Bader charges (7 atoms, 243 k-points): 9 s on 4 vCPUs (Intel Xeon)."]}}